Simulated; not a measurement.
{"property": "core-level binding energies and their shifts (XPS)", "surface": "bare Ru(0001)", "species": "SiH2 (silylene), after a reaction on the surface. It is split into SiH (bonded to the surface's Ru) and H (bonded to the surface's Ru). Within the adsorbate 1 Si–H bond opened.", "structure_from": "r²SCAN+rVV10 in our DFT code relaxed it, after a search with a learned potential. That search was for the whole adsorbate and met this product on the way, so other products may lie lower, and the barrier to it wasn't calculated. In that functional it lies at -5.30 eV from the clean slab and the free adsorbate.", "series": ["Core levels of the products of the adsorption of SiHx on bare Ru(0001), changing the number of H", "Core levels of the products of the adsorption of SiH2 on the close-packed faces of bare metals, changing the metal", "Core levels of the products of the adsorption of SiH2 on the metals, nitrides and oxides that meet in selective deposition, changing the surface", "Core levels of the products of the adsorption of SiH2 on Ru(0001), changing how the surface is ended"], "slab": "The slab was cut from the bulk crystal, with 4 atomic layers. The lowest 2 are held at the bulk's places. Here its cell has 64 Ru, Si and 2 H in all, on 1.01 nm², which makes 0.99 of the added species per nm².", "definition": "A binding energy is the energy that takes one electron out of that atom's core shell, with the other electrons relaxed and the nuclei held, as in the main line of an X-ray photoelectron spectrum (XPS). It counts from the Fermi level. For a shift from a gas, the clean face's work function is added. A shift is this line less the other, so that a positive one is a higher binding energy. Its initial-state part is the change in the depth of the shell's Kohn–Sham level without a hole, and its final-state part is the rest, which is negative where the hole is better screened. Satellites, multiplets and vibrations are left out.", "method": "Plane-wave PAW DFT in VASP 6.6.1, in r²SCAN, RPBE and PBEsol, all on that one structure, with a cutoff of 450 eV, real-space projectors, Gaussian smearing of 0.15 eV, a shifted 3×3 mesh, and the Coulomb kernel cut off across the vacuum. The PAW files are Ru, Si_GW and H. Each energy is the difference of two self-consistent total energies, with and without the hole (ΔSCF). The hole is spherical and has no spin, and the rest of the core is frozen. The runs have no spin. The electron goes to the Fermi level. Our own classical correction, for a charge and its mirror image with the calculated dipole, takes out the repulsion of the hole's periodic images. Charges are Bader's, from critic2, and count the hole's own. They're only a rough guide to a shift, since a hole makes its atom's basin swell, and the border between two atoms of one element moves easily. So a species' gain of Bader electrons overstates what the hole draws from the slab, most of all where its atom is bonded to the surface. A bond here is a distance within about 0.4 Å of the sum of two covalent radii. For H that is 0.3 Å, so a line's fragment may be named without an H that bridges to the surface.", "scale": "The calculation gives only differences, so each functional is made to match one measured line of each element, which no shift depends on: Si 2p3/2 at 107.1 eV in SiH4 gas (our estimate from the 107.3 eV that Ozaki et al., 2016 give for Si 2p, which we take for the doublet's centre); Ru 3d5/2 at 280 eV from the Fermi level in ruthenium (as given by the X-Ray Data Booklet).", "known_errors": "Our lab check was on faces of metals, clean and with atoms or small molecules. r²SCAN missed 19 measured shifts of the substrate's own top atoms by 0.07 eV on average, or 20% of their mean size (RPBE by 0.06 eV and PBEsol by 0.06 eV), and by 0.1 at most, and had the right sign in 15 of the 15 of 0.2 eV or more. It missed 34 binding energies by 0.20 eV on average, or 0.05% (RPBE by 0.26 eV and PBEsol by 0.27 eV), and by 0.7 at most. In a change of those from one species or surface to another it missed by 0.29 eV, or 23% of the changes' mean size. That met our own marks. It had no case like this one, with such a species on this sort of substrate, so these values' errors may be larger. On the molecules by which we chose the PAW files, r²SCAN's shifts differed on average from those of all-electron PySCF, whose whole core relaxes, by 0.18 eV for Si (7%; 6 molecules; 0.11 eV in the final-state part alone) and 0.34 eV for Ru (5%; 3 molecules; 0.07 eV in the final-state part alone). In tests on Al, Cu or Ru, a line moved by 0.02 eV on average and 0.07 at most with the holes twice as far apart, at the same coverage (6 holes, in PBEsol); by 0.01 eV on average and 0.02 at most with a finer k-mesh (6 holes, in PBEsol); by 0.04 eV on average and 0.14 at most with a cutoff of 600 eV and exact projectors (6 holes, in r²SCAN). At the top of a tall species the holes' distance moved one by 0.11 eV. No thicker slab of a metal was tested. No shift of a surface species from a free molecule was checked against measurements, and such a one also has the error of the face's vacuum level. The lines are for this coverage, and include the field of the species in the other cells. In three PBEsol tests outside metals, a quarter of the coverage moved a line by 0.14 to 0.37 eV, or 14 to 27% of the species' change to the vacuum level. A line also depends on its structure: bonds 0.02 Å shorter moved one molecule's Hf 4f by 0.22 eV.", "substrate": {"about": "Its own lines are of a hole in a supercell of 96 atoms of the bulk crystal, at the slab's calculated lattice. The scales' crystals have lattices of their own, so even a pure metal's line can differ a little from the one that sets its scale.", "binding_energy_eV": {"Ru 3d5/2": {"r²SCAN": 279.99, "RPBE": 280.0, "PBEsol": 279.99}}, "clean_face's_work_function_eV": {"r²SCAN": 5.05, "RPBE": 4.87, "PBEsol": 5.17}, "work_function_with_the_species_in_r²SCAN_eV": 4.97}, "lines": [{"line": "Si 2p3/2", "atom": "Si1", "which_is": "Si in SiH, bonded to H, and to 3 Ru of the surface", "atoms_like_it_with_itself": 1, "bond_lengths_ang": {"H": [1.49], "surface Ru": [2.36, 2.36, 2.37]}, "height_over_the_clean_face's_outermost_heavy_atom_ang": 1.7, "binding_energy_eV": {"r²SCAN": 98.76, "RPBE": 98.84, "PBEsol": 98.95}, "shifts": [{"from": "free SiH2's Si bonded to 2 H", "eV": {"r²SCAN": -4.48, "RPBE": -4.59, "PBEsol": -4.29}, "initial-state_part_in_r²SCAN_eV": 0.07, "final-state_part_in_r²SCAN_eV": -4.55}], "in_r²SCAN": {"bader_charge_without_and_with_the_hole_e": [1.19, 0.14], "species'_gain_of_bader_electrons_with_the_hole": 1.7, "correction_for_the_hole's_images_already_included_eV": 0.0}}, {"line": "Ru 3d5/2", "atom": "Ru2", "which_is": "surface Ru bonded to H and 9 Ru, and to Si of the species", "atoms_like_it_with_itself": 1, "bond_lengths_ang": {"H": [1.81], "Ru": "2.62 to 2.83", "species Si": [2.37]}, "height_over_the_clean_face's_outermost_heavy_atom_ang": 0.1, "binding_energy_eV": {"r²SCAN": 279.65, "RPBE": 279.66, "PBEsol": 279.65}, "shifts": [{"from": "the substrate's own line", "eV": {"r²SCAN": -0.34, "RPBE": -0.33, "PBEsol": -0.35}, "initial-state_part_in_r²SCAN_eV": -0.34, "final-state_part_in_r²SCAN_eV": 0.0}], "in_r²SCAN": {"bader_charge_without_and_with_the_hole_e": [-0.17, -0.45], "correction_for_the_hole's_images_already_included_eV": 0.0}}, {"line": "Ru 3d5/2", "atom": "Ru3", "which_is": "surface Ru bonded to H and 9 Ru", "atoms_like_it_with_itself": 2, "bond_lengths_ang": {"H": [1.96], "Ru": "2.58 to 2.73"}, "height_over_the_clean_face's_outermost_heavy_atom_ang": 0.0, "binding_energy_eV": {"r²SCAN": 279.68, "RPBE": 279.68, "PBEsol": 279.69}, "shifts": [{"from": "the substrate's own line", "eV": {"r²SCAN": -0.32, "RPBE": -0.31, "PBEsol": -0.3}, "initial-state_part_in_r²SCAN_eV": -0.24, "final-state_part_in_r²SCAN_eV": -0.08}], "in_r²SCAN": {"bader_charge_without_and_with_the_hole_e": [0.02, -0.26], "correction_for_the_hole's_images_already_included_eV": 0.0}}, {"line": "Ru 3d5/2", "atom": "Ru4", "which_is": "surface Ru bonded to 9 Ru, and to Si of the species", "atoms_like_it_with_itself": 2, "bond_lengths_ang": {"Ru": "2.59 to 2.85", "species Si": [2.36]}, "height_over_the_clean_face's_outermost_heavy_atom_ang": 0.0, "binding_energy_eV": {"r²SCAN": 279.6, "RPBE": 279.6, "PBEsol": 279.6}, "shifts": [{"from": "the substrate's own line", "eV": {"r²SCAN": -0.4, "RPBE": -0.39, "PBEsol": -0.39}, "initial-state_part_in_r²SCAN_eV": -0.38, "final-state_part_in_r²SCAN_eV": -0.02}], "in_r²SCAN": {"bader_charge_without_and_with_the_hole_e": [-0.26, -0.52], "correction_for_the_hole's_images_already_included_eV": 0.0}}], "agreement_of_the_functionals": {"shifts_whose_sign_they_agree_on": 4, "shifts_whose_sign_they_disagree_on": 0, "their_mean_span": "0.08 eV, or 6% of the shifts' mean size"}, "clean_face's_top_atoms'_binding_energies_in_r²SCAN_eV": ["Ru bonded to 9 Ru, 0.0 Å deep: 279.65", "Ru bonded to 12 Ru, 2.0 Å deep: 280.16"], "structure": {"about": "In Å, with z along the outward normal. The atoms with lines are numbered, and the rest of the species and the slab's nearest atoms follow.", "cell_ang": [[10.788, 0.0, 0.0], [-5.394, 9.343, 0.0], [0.0, 0.0, 20.0]], "atoms": ["Si1 0.00 0.00 0.00", "Ru2 0.00 1.67 -1.67", "Ru3 1.36 3.96 -1.74", "Ru4 -1.43 -0.77 -1.71", "H 0.01 0.02 1.49", "H -0.01 3.14 -0.62", "Ru 1.42 -0.76 -1.72", "Ru 0.00 4.72 -3.80", "Ru 2.70 4.72 -3.81", "Ru -1.34 -2.29 -3.81", "Ru -2.69 0.05 -3.82", "Ru 1.35 2.39 -3.81", "Ru -4.04 -0.72 -1.76", "Ru -1.35 2.39 -3.80", "Ru -2.70 -3.06 -1.76", "Ru 0.00 0.05 -3.81", "Ru -1.37 3.96 -1.74", "Ru 4.04 3.94 -1.75", "Ru -0.01 6.29 -1.76", "Ru 2.72 1.61 -1.76", "Ru -2.72 1.61 -1.76", "Ru 0.00 -3.07 -1.75"]}, "run_times": ["the ground state of a slab in VASP, in PBEsol and then RPBE and then r²SCAN (67 atoms): 1,104 s on 16 vCPUs (AMD EPYC).", "a core hole of a slab in VASP, in PBEsol and then RPBE and then r²SCAN, 4 runs (67 atoms): 1,520 to 2,014 s each on 16 vCPUs (AMD EPYC, Intel Xeon)."]}